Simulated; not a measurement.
{"formula": "ScPt6Cu5", "space_group": "P2/m", "property": "plasma frequency and Fermi velocity", "method": {"name": "r²SCAN", "program": "The DFT code and BoltzTraP2 26.3.1", "known_error": "In our tests on 28 metals, its plasma frequencies missed the measured ones by 13% in the median and were mostly too high, most of all in the magnets Fe and FeSn, at 1.7 and 2.6 times the measured."}, "notes": ["BoltzTraP2 interpolated the bands from 2508 irreducible k-points. The sums over the Fermi surface are at 300 K, without spin–orbit coupling. The plasma frequency is Drude's, unscreened. All electrons are taken to have one mean free path λ, which isn't calculated. Correlations that make electrons heavier are left out."], "values": {"plasma_frequency_eV": 5.02, "rms_fermi_velocity_1e5_m_per_s": 6.08, "resistivity_times_mean_free_path_1e-16_ohm_m2": 12.5, "lowest_plasma_frequency_eV": 4.45, "highest_plasma_frequency_eV": 5.56, "resistivity_times_mean_free_path_along_best_axis_1e-16_ohm_m2": 10.0, "resistivity_times_mean_free_path_along_worst_axis_1e-16_ohm_m2": 16.5}, "structure": {"cell": {"a": 4.578, "b": 5.579, "c": 6.616, "beta": 94.44}, "sites": [["Sc", "1a", 0, 0, 0], ["Pt", "2j", 0.5, 0.2555, 0], ["Pt", "4o", 0.1712, 0.253, 0.3388], ["Cu", "1b", 0, 0.5, 0], ["Cu", "2m", 0.3385, 0, 0.6642], ["Cu", "2n", 0.328, 0.5, 0.6742]], "relaxed_in": "r²SCAN", "starting_structure": "a calculated one from the Alexandria database"}, "ground_state": {"method": "r²SCAN", "program": "dft", "energy_above_hull_meV_per_atom": 58, "magnetic_order": "none"}, "notes_on_the_results": {"notes": ["The plasma frequency is 5.56 eV at 17° from [10−1], 5.01 along b and 4.45 at 4° from [101], with a root mean square of 5.02. On their own k-mesh, these sums have 0.37 states per eV and atom at the Fermi level.", "The resistivity times λ is 10.0 × 10⁻¹⁶ Ω m² at 15° from [10−1], 12.6 along b and 16.5 at 6° from [101], with a harmonic mean of 12.5."]}, "run_times": {"this_property": ["r²SCAN single point with band energies, 11 runs (12 atoms, 280 k-points): from 8 s (bands at 136 k-points) to 34 s (bands at 627 k-points) on 16 vCPUs, summing to 3.0 min.", "BoltzTraP2, band interpolation and Boltzmann transport, 4 runs (12 atoms): from 7 s (9 bands, 136 irreducible k-points) to 37 s (10 bands, 2,508 irreducible k-points) on 4 vCPUs (AMD EPYC), summing to 62 s.", "Together these used 53 vCPU-minutes."]}}